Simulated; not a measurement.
{"formula": "ZrTa3Co2", "space_group": "Fmm2", "property": "plasma frequency and Fermi velocity", "method": {"name": "r²SCAN", "program": "The DFT code and BoltzTraP2 26.3.1", "known_error": "In our tests on 28 metals, its plasma frequencies missed the measured ones by 13% in the median and were mostly too high, most of all in the magnets Fe and FeSn, at 1.7 and 2.6 times the measured."}, "notes": ["BoltzTraP2 interpolated the bands from 832 irreducible k-points. The sums over the Fermi surface are at 300 K, without spin–orbit coupling. The plasma frequency is Drude's, unscreened. All electrons are taken to have one mean free path λ, which isn't calculated. Correlations that make electrons heavier are left out.", "The remaining notes are on the crystal's structure and ground state.", "r²SCAN puts the magnetic metals Cr, Fe and Co too low in energy beside many of their compounds, so one that has been made can seem unstable, most of all where that element is among its competing phases."], "structure": {"cell": {"a": 5.081, "b": 8.789, "c": 8.538}, "sites": [["Zr", "4a", 0, 0, 0], ["Ta", "4a", 0, 0, 0.3278], ["Ta", "8c", 0, 0.1616, 0.6597], ["Co", "8b", 0.25, 0.25, 0.4079]], "relaxed_in": "r²SCAN", "starting_structure": "a calculated one from the Open Quantum Materials Database"}, "values": {"plasma_frequency_eV": 2.98, "rms_fermi_velocity_1e5_m_per_s": 2.45, "resistivity_times_mean_free_path_1e-16_ohm_m2": 15.0, "lowest_plasma_frequency_eV": 2.62, "highest_plasma_frequency_eV": 3.22, "resistivity_times_mean_free_path_along_best_axis_1e-16_ohm_m2": 12.9, "resistivity_times_mean_free_path_along_worst_axis_1e-16_ohm_m2": 19.0}, "ground_state": {"method": "r²SCAN", "program": "dft", "energy_above_hull_meV_per_atom": 64, "magnetic_order": "none"}, "notes_on_the_results": {"notes": ["The plasma frequency is 3.22 eV along b, 3.08 along c and 2.62 along a, with a root mean square of 2.98. On their own k-mesh, these sums have 0.90 states per eV and atom at the Fermi level.", "The resistivity times λ is 12.9 × 10⁻¹⁶ Ω m² along b, 14.2 along c and 19.0 along a, with a harmonic mean of 15.0."]}, "run_times": {"this_property": ["r²SCAN single point with band energies, 3 runs (6 atoms, 8×8×8 k-mesh): from 20 s (bands at 136 k-points) to 45 s (bands at 320 k-points) on 4 vCPUs (AMD EPYC), summing to 1.7 min.", "r²SCAN single point with band energies, 2 runs (6 atoms, 8×8×8 k-mesh): 14 s (bands at 343 k-points) and 15 s (bands at 832 k-points) on 16 vCPUs (AMD EPYC).", "BoltzTraP2, band interpolation and Boltzmann transport, 3 runs (6 atoms, 6 bands): from 3 s (136 irreducible k-points) to 6 s (832 irreducible k-points) on 4 vCPUs (Intel Xeon), summing to 13 s.", "Together these used 15 vCPU-minutes."]}}